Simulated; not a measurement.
{"material": "amorphous SiO₂/largely crystalline HfO₂ with an oxide layer of 75% Be and 25% Ge", "family": "dipole layers between amorphous silica and largely crystalline hafnia", "design": {"dopant": "Be", "codopant": "Ge", "share": 25}, "added_cations_1e14_per_cm2": {"Be": 5.44, "Ge": 1.81}, "method": "Learned potentials made this structure. NEP89 quenched the two films, and PET-MAD relaxed them, and then, with every mass set to 25 u, melted the middle of the stack at 5000 K, held it at 3200 K for 4.5 ps, cooled it to 1400 K in 9 ps and then to 100 K, and relaxed it. r²SCAN at 500 eV (PAW, Γ point, dipole correction) then relaxed it for up to 12 steps, towards 0.12 eV/Å. Atoms tagged 0 stayed where the potentials put them, and those tagged 2 moved as one body. The undoped stacks' and crystalline oxides' values were calculated beforehand in the DFT code, with the same PAW files. A threshold shift is the vacuum step of a blank, which is the same stack with a layer of HfO₂, less this stack's.", "check_against_measurements": "This method missed its check: for six elements, differences between mean shifts were 0.32 V off, where 0.25 was allowed and predicting no change gives 0.44. That supports a large change's direction, and not its size. The other quantities are unchecked. No measured shift was compared for Be. No measured shift was compared for Ge.", "limits": "There is no silicon channel, gate metal or fixed charge, and the layer was put at the interface by hand. The potentials have no explicit long-range electrostatics. PET-MAD's energies favour large dipoles more than r²SCAN's do, so it probably exaggerates differences between layers. The slab's free faces can set its gap. The melt's height is fixed by an assumed volume for each oxide, which the added thickness mostly repeats.", "note": "This is one small glass. Its step scatters from glass to glass by 0.6 to 1.2 V, depending on the layer, so only the mean of many is a prediction. A state's shares are as the DFT code divides it among the atoms, and another division would give other shares.", "zero_of_the_shifts": "The blank only adds HfO₂ to HfO₂, which should shift nothing, yet its vacuum step lies 0.26 ± 0.05 V from that of the stack with no layer, for an unknown cause. So the zero of these shifts is unsure by about that much, and those from the blank were mostly more negative than the measured ones.", "threshold_shift_of_all_cells_V": {"mean": 0.095, "standard_error": 0.079, "cells": 124, "mean_from_the_stack_with_no_layer": 0.355}, "r2SCAN": {"vacuum_step_hafnia_less_silica_eV": -1.345, "slab_gap_eV": 3.764, "highest_filled_state_shares": {"Si": 0.0, "O": 0.94, "Hf": 0.06, "Be": 0.0, "Ge": 0.0}, "lowest_empty_state_shares": {"Si": 0.0, "O": 0.43, "Hf": 0.46, "Be": 0.0, "Ge": 0.1}, "threshold_shift_V": 0.724, "largest_force_left_eV_per_angstrom": 0.281, "dopants": {"Be": {"effective_coordination_number": 3.35, "oxygen_bond_angstrom": 1.593, "share_of_its_oxygens_on_Si": 0.47, "share_of_its_oxygens_on_Hf": 0.6}, "Ge": {"effective_coordination_number": 4.41, "oxygen_bond_angstrom": 1.798, "share_of_its_oxygens_on_Si": 0.22, "share_of_its_oxygens_on_Hf": 0.89}}, "Si_O_Si_bridges": 40, "oxygens_on_one_Si": 16, "O_O_bonds": 0}, "structure_from_the_learned_potentials": {"cell_angstrom": [10.5, 10.5, 28.0], "elements": "Si O O Si Si O O O O Si O O O Si O Si O Si O O O O Si O Si Si Si Si O O Si O O O Si Si Si Si O O O O Si O O O Si O O O O O O O O Si O O O O O O O O O Si O Si O Si O Si O O O Hf O O Hf O Hf Hf Hf O O Hf Hf O Hf O O O Hf O Hf O O O O O Hf Hf O O Hf O Hf O O O O O O Hf Hf O O Hf O O O O O Hf O Hf O O O Hf O Hf O O O Hf Hf O O Hf O O O O O Be Be O O Be Be Be O Be O O O O O Ge Ge O", "tags": "011110101110101011011100011100110011010010000101001111111101111000100001212211212121211222211211112122212211112111122122121122222212211212112121111111111111111111", "positions_angstrom": [[6.169, 8.598, 8.46], [3.277, 0.004, 14.398], [10.18, 3.319, 9.381], [3.21, 1.476, 13.785], [1.455, 3.616, 13.222], [3.147, 6.063, 6.701], [3.87, 6.224, 11.803], [7.966, 6.501, 5.958], [5.465, 8.103, 9.818], [7.892, 7.484, 12.38], [1.635, 2.108, 13.965], [3.481, 0.656, 8.121], [7.162, 2.037, 11.987], [1.668, 5.991, 7.391], [6.37, 10.038, 11.373], [1.436, 3.488, 6.092], [8.866, 5.205, 16.55], [6.93, 0.152, 15.285], [7.749, 8.847, 8.652], [7.84, 8.141, 16.548], [5.085, 1.382, 10.165], [1.955, 3.489, 19.221], [9.06, 3.06, 6.438], [9.16, 4.525, 7.082], [2.323, 1.757, 8.308], [10.408, 4.088, 10.762], [6.979, 5.241, 13.852], [0.913, 7.051, 10.123], [2.502, 4.258, 5.079], [5.231, 5.897, 5.301], [8.894, 7.925, 9.366], [9.169, 3.62, 11.719], [0.892, 1.212, 8.83], [1.892, 6.64, 8.871], [5.539, 8.702, 11.345], [4.186, 4.806, 12.474], [6.396, 6.218, 6.445], [3.089, 7.572, 12.236], [6.425, 4.864, 7.382], [9.197, 1.808, 7.471], [0.427, 9.904, 14.9], [5.918, 7.503, 7.301], [6.14, 3.351, 6.805], [2.119, 2.193, 6.756], [5.834, 2.175, 7.875], [2.909, 2.656, 9.548], [3.899, 4.96, 5.728], [3.992, 8.841, 11.833], [10.445, 3.09, 5.497], [4.702, 3.563, 6.056], [0.062, 8.376, 17.32], [2.917, 7.614, 13.853], [0.12, 5.684, 10.568], [1.189, 3.518, 11.632], [6.279, 7.688, 12.36], [3.87, 2.361, 10.82], [4.487, 3.758, 11.28], [8.902, 1.234, 10.128], [7.493, 2.953, 5.923], [5.475, 4.857, 13.41], [8.336, 7.553, 10.827], [10.452, 8.309, 9.697], [6.119, 9.403, 14.664], [9.209, 6.753, 8.289], [0.376, 6.528, 6.47], [5.028, 0.92, 8.539], [7.993, 5.924, 12.805], [9.854, 1.72, 8.953], [5.696, 10.062, 8.039], [9.309, 6.097, 6.84], [1.32, 4.409, 7.452], [6.585, 7.156, 16.39], [7.323, 10.066, 21.103], [9.2, 0.845, 19.078], [2.069, 2.33, 22.869], [5.573, 3.702, 21.394], [5.638, 0.755, 19.296], [2.229, 5.426, 15.756], [3.825, 6.285, 22.496], [8.851, 8.636, 19.303], [2.073, 3.7, 21.396], [0.239, 4.888, 16.089], [9.072, 8.952, 21.396], [2.12, 8.315, 19.138], [5.576, 5.14, 22.92], [7.428, 1.601, 18.993], [0.236, 2.088, 18.684], [7.321, 7.54, 20.912], [0.325, 6.287, 22.496], [0.32, 7.539, 20.912], [9.073, 7.581, 22.87], [5.071, 7.776, 16.627], [3.976, 7.492, 18.541], [5.574, 10.39, 22.919], [5.581, 2.621, 16.037], [0.394, 0.695, 17.135], [0.915, 5.6, 18.034], [3.588, 10.27, 17.515], [2.07, 7.58, 22.872], [1.705, 7.582, 11.424], [2.072, 8.951, 21.398], [7.324, 6.286, 22.496], [3.818, 7.539, 20.913], [5.714, 8.333, 19.269], [0.323, 1.037, 22.494], [0.323, 10.064, 21.106], [1.587, 9.723, 17.637], [5.876, 3.838, 19.26], [6.613, 6.419, 17.914], [9.233, 2.023, 13.75], [0.319, 2.288, 20.91], [5.808, 4.449, 16.762], [1.854, 0.714, 19.127], [10.307, 1.238, 15.232], [7.661, 4.516, 17.948], [9.073, 10.39, 22.92], [3.816, 2.288, 20.91], [9.482, 8.576, 15.298], [0.324, 4.816, 21.107], [2.074, 10.389, 22.92], [8.969, 3.42, 19.199], [5.57, 2.332, 22.865], [3.693, 5.54, 18.397], [3.82, 1.378, 18.944], [2.076, 5.138, 22.921], [3.823, 1.038, 22.494], [9.07, 2.332, 22.866], [3.823, 4.815, 21.106], [5.57, 7.581, 22.868], [9.073, 3.702, 21.394], [2.864, 4.382, 13.322], [7.324, 1.038, 22.493], [3.822, 10.064, 21.106], [8.526, 0.034, 15.588], [6.706, 1.562, 14.535], [5.572, 8.952, 21.395], [4.393, 9.557, 15.745], [7.318, 2.291, 20.909], [4.17, 2.729, 17.556], [10.455, 7.151, 18.866], [9.074, 5.14, 22.92], [2.661, 8.258, 16.425], [7.324, 4.817, 21.104], [0.163, 4.25, 13.995], [6.743, 6.289, 15.067], [4.848, 4.242, 18.081], [7.598, 2.265, 13.507], [7.391, 2.533, 17.228], [4.188, 2.429, 14.611], [8.471, 2.243, 11.23], [6.358, 0.987, 11.281], [9.246, 3.604, 13.387], [5.823, 0.466, 16.502], [2.233, 4.825, 18.488], [3.39, 1.552, 12.144], [7.762, 3.853, 14.096], [0.172, 2.984, 16.628], [8.711, 8.338, 13.474], [8.717, 6.151, 19.08], [2.032, 7.057, 15.253], [7.457, 7.548, 19.095], [0.272, 6.968, 15.077]]}, "structure_after_r2SCAN": {"cell_angstrom": [10.5, 10.5, 28.0], "elements": "Si O O Si Si O O O O Si O O O Si O Si O Si O O O O Si O Si Si Si Si O O Si O O O Si Si Si Si O O O O Si O O O Si O O O O O O O O Si O O O O O O O O O Si O Si O Si O Si O O O Hf O O Hf O Hf Hf Hf O O Hf Hf O Hf O O O Hf O Hf O O O O O Hf Hf O O Hf O Hf O O O O O O Hf Hf O O Hf O O O O O Hf O Hf O O O Hf O Hf O O O Hf Hf O O Hf O O O O O Be Be O O Be Be Be O Be O O O O O Ge Ge O", "tags": "011110101110101011011100011100110011010010000101001111111101111000100001212211212121211222211211112122212211112111122122121122222212211212112121111111111111111111", "positions_angstrom": [[6.169, 8.598, 8.46], [3.123, -0.229, 14.171], [10.128, 3.32, 9.341], [3.061, 1.257, 13.615], [1.358, 3.434, 13.154], [3.147, 6.063, 6.701], [3.816, 6.108, 11.831], [7.966, 6.501, 5.958], [5.43, 8.101, 9.796], [7.798, 7.278, 12.316], [1.512, 1.907, 13.839], [3.481, 0.656, 8.121], [7.106, 1.984, 11.904], [1.668, 5.991, 7.391], [6.288, 9.989, 11.425], [1.436, 3.488, 6.092], [8.802, 4.98, 16.46], [6.747, -0.101, 15.114], [7.749, 8.847, 8.652], [7.659, 7.978, 16.5], [5.063, 1.35, 10.154], [1.874, 3.119, 19.072], [9.06, 3.06, 6.438], [9.16, 4.525, 7.082], [2.323, 1.757, 8.308], [10.355, 4.043, 10.741], [6.873, 5.044, 13.797], [0.889, 7.005, 10.13], [2.502, 4.258, 5.079], [5.231, 5.897, 5.301], [8.873, 7.9, 9.371], [9.124, 3.535, 11.689], [0.892, 1.212, 8.83], [1.892, 6.64, 8.871], [5.481, 8.641, 11.342], [4.084, 4.68, 12.502], [6.396, 6.218, 6.445], [3.049, 7.465, 12.255], [6.425, 4.864, 7.382], [9.197, 1.808, 7.471], [0.395, 9.631, 15.041], [5.918, 7.503, 7.301], [6.14, 3.351, 6.805], [2.119, 2.193, 6.756], [5.834, 2.175, 7.875], [2.922, 2.701, 9.491], [3.899, 4.96, 5.728], [3.935, 8.733, 11.835], [10.445, 3.09, 5.497], [4.702, 3.563, 6.056], [-0.149, 8.014, 17.213], [2.885, 7.475, 13.889], [0.094, 5.635, 10.56], [1.126, 3.398, 11.558], [6.208, 7.574, 12.297], [3.819, 2.303, 10.777], [4.45, 3.654, 11.314], [8.91, 1.184, 10.109], [7.493, 2.953, 5.923], [5.333, 4.677, 13.492], [8.28, 7.433, 10.784], [10.422, 8.276, 9.746], [5.905, 9.158, 14.533], [9.209, 6.753, 8.289], [0.376, 6.528, 6.47], [5.028, 0.92, 8.539], [7.798, 5.694, 12.655], [9.854, 1.72, 8.953], [5.696, 10.062, 8.039], [9.309, 6.097, 6.84], [1.32, 4.409, 7.452], [6.417, 6.988, 16.281], [7.062, 9.726, 20.969], [8.724, 0.588, 19.056], [1.808, 1.99, 22.735], [5.312, 3.362, 21.259], [5.191, 0.532, 19.098], [2.138, 5.153, 15.704], [3.564, 5.945, 22.362], [8.642, 8.322, 19.18], [1.812, 3.36, 21.262], [0.153, 4.59, 16.019], [8.811, 8.612, 21.262], [1.899, 8.082, 18.994], [5.315, 4.8, 22.786], [6.951, 1.378, 18.817], [-0.19, 1.712, 18.614], [7.06, 7.2, 20.778], [0.064, 5.947, 22.362], [0.059, 7.199, 20.778], [8.812, 7.241, 22.735], [4.901, 7.571, 16.502], [3.726, 7.202, 18.385], [5.314, 10.05, 22.785], [5.43, 2.407, 15.842], [-0.155, 0.326, 17.127], [0.78, 5.266, 17.98], [3.195, 10.276, 17.15], [1.809, 7.24, 22.737], [1.66, 7.494, 11.459], [1.811, 8.611, 21.263], [7.064, 5.946, 22.361], [3.557, 7.199, 20.779], [5.469, 8.035, 19.126], [0.062, 0.697, 22.36], [0.062, 9.724, 20.972], [1.296, 9.491, 17.449], [5.704, 3.437, 19.075], [6.446, 6.16, 17.754], [9.126, 1.831, 13.672], [0.058, 1.948, 20.776], [5.675, 4.221, 16.602], [1.521, 0.427, 18.956], [10.127, 0.982, 15.177], [7.514, 4.269, 17.777], [8.812, 10.05, 22.785], [3.555, 1.948, 20.776], [9.358, 8.309, 15.291], [0.064, 4.476, 20.972], [1.813, 10.049, 22.786], [8.764, 3.171, 19.062], [5.309, 1.991, 22.731], [3.541, 5.242, 18.268], [3.398, 1.274, 18.716], [1.815, 4.798, 22.787], [3.562, 0.697, 22.36], [8.809, 1.991, 22.731], [3.562, 4.475, 20.972], [5.31, 7.241, 22.733], [8.812, 3.362, 21.26], [2.731, 4.255, 13.289], [7.063, 0.698, 22.358], [3.561, 9.724, 20.972], [8.359, -0.246, 15.343], [6.564, 1.318, 14.364], [5.311, 8.612, 21.261], [4.161, 9.341, 15.588], [7.057, 1.951, 20.775], [3.977, 2.553, 17.311], [10.25, 6.808, 18.758], [8.813, 4.8, 22.785], [2.52, 7.946, 16.441], [7.063, 4.477, 20.97], [0.066, 4.053, 13.928], [6.716, 6.131, 14.981], [4.687, 3.958, 17.886], [7.513, 2.075, 13.431], [7.241, 2.294, 17.04], [4.053, 2.205, 14.417], [8.428, 2.176, 11.184], [6.284, 0.928, 11.257], [9.158, 3.418, 13.341], [5.658, 0.241, 16.348], [2.112, 4.487, 18.376], [3.238, 1.407, 11.983], [7.664, 3.663, 14.059], [0.048, 2.652, 16.478], [8.642, 8.048, 13.446], [8.486, 5.845, 18.992], [1.934, 6.785, 15.202], [7.231, 7.271, 18.967], [0.189, 6.704, 14.979]]}, "run_times": ["melt and quench of 2 cells with the learned potential PET-MAD, 64 runs (162 atoms): 2,275 to 5,627 s each on 4 vCPUs (AMD EPYC, Intel Xeon).", "r²SCAN relaxation, 128 runs (162 atoms): 109 to 960 s each on 16 vCPUs (AMD EPYC, Intel Xeon).", "HSE06 single point, 4 runs (162 atoms): 334 to 816 s each on 16 vCPUs (AMD EPYC, Intel Xeon)."]}